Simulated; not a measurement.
{"formula": "Pd2HfAl", "space_group": "Fm-3m", "property": "relaxed structure and ground state", "method": {"name": "OFR2", "program": "VASP 6.6.1", "in_general": "The crystal is relaxed with density functional theory in VASP, a plane-wave PAW code, using OFR2, a meta-GGA functional that takes the density's Laplacian in place of the orbitals' kinetic energy, with spin. DFT starts from a learned potential's guess (PET-MAD or PET-OMat) where that lies near the starting structure, and from the starting structure too where the guess goes far. A few collinear magnetic orders are tried wherever a moment survives, and the relaxation keeps the starting symmetry unless such an order lowers it. All this is at 0 K, for perfectly ordered crystals, without zero-point energy, spin–orbit coupling, a Hubbard U or long-range dispersion forces. VASP gives the energies, forces and stresses, and our own optimiser moves the atoms and the cell, with the stress corrected for the finite cutoff. In our tests 14 of 17 magnets with up to four atoms gave a result, for 4 to 38 core-hours each, and most larger ones hadn't after three hours on 16 CPUs. Its stress missed its energy's slope by enough to move the volumes of elemental H, Mn and Fe by 4 to 5%, and its forces on Zr were noisy by up to 0.08 eV/Å. Two elements that it doesn't take here converged in it to energies that seem too low by over 0.1 eV per atom, and a compound could do the same.", "caveats": ["In our tests this functional took one or more elements, which it isn't run on, to energies that seem too low by over 0.1 eV per atom. A compound could do the same."]}, "structure": {"cell": {"a": 6.353}, "sites": [["Pd", "8c", 0.25, 0.25, 0.25], ["Hf", "4a", 0, 0, 0], ["Al", "4b", 0.5, 0.5, 0.5]], "relaxed_in": "OFR2", "starting_structure": "a calculated one from the Materials Project", "before_relaxation": {"space_group": "Fm-3m", "cell": {"a": 6.379}, "sites": [["Pd", "8c", 0.25, 0.25, 0.25], ["Hf", "4a", 0, 0, 0], ["Al", "4b", 0.5, 0.5, 0.5]]}}, "values": {"volume_Å3_per_atom": 16.03, "density_g_per_cm3": 10.83, "formation_energy_eV_per_atom": -0.815, "band_gap_eV": 0.0, "magnetic_order": "none"}, "notes_on_the_results": {"notes": ["Relaxed Pd₂HfAl: space group Fm-3m, 4 atoms in the primitive cell, 16.03 Å³ per atom, 10.83 g/cm³", "Neighbours: Pd has 4 Hf at 2.75 Å, 4 Al at 2.75 Å and 6 Pd at 3.18 Å. Hf has 8 Pd at 2.75 Å and 6 Al at 3.18 Å. Al has 8 Pd at 2.75 Å and 6 Hf at 3.18 Å.", "Formation energy: −0.815 eV per atom, from fcc Pd (space group Fm-3m, ferromagnetic in OFR2, unlike the real metal), hcp Hf (space group P6_3/mmc) and fcc Al (space group Fm-3m).", "Magnetism: no moments. No lower state came from starting with parallel spins.", "Band gap (OFR2): none, so it is a metal. The density of states at the Fermi level, averaged over about 0.1 eV, is 0.57 per eV per atom."]}, "run_times": {"this_calculation": ["VASP, OFR2 single point, 3 runs (4 atoms, light settings): from 34 s (7×7×7 k-mesh) to 90 s (7×7×7 k-mesh, spin-polarised) on 4 vCPUs, summing to 3.0 min.", "The learned potential PET-OMat, finite-difference Hessian to precondition DFT's relaxation, 2 runs (4 atoms): 7 to 9 s each on 4 vCPUs.", "VASP, OFR2 relaxation (4 atoms, 7×7×7 k-mesh, 3 steps): 1.9 min on 4 vCPUs (Intel Xeon).", "VASP, OFR2 relaxation (4 atoms, 12×12×12 k-mesh, 3 steps): 2.5 min on 16 vCPUs (AMD EPYC).", "VASP, OFR2 single point with band energies (4 atoms, 9×9×9 k-mesh, bands at 72 k-points): 2.1 min on 4 vCPUs (AMD EPYC).", "Together these used 69 vCPU-minutes."]}}